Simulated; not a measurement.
{"film": "amorphous sp²-bonded BN", "gas": "HF", "method": "Plane-wave PAW DFT in VASP 6.6.1, at Γ, in fixed periodic cells with one neutral molecule or atom of the gas. The learned potential PET-MAD-S 1.6, with D3, proposed the sites and paths, and chose the optimiser's steps. Any structure here was then relaxed on r²SCAN+rVV10's own forces, with a cutoff of 400 eV and VASP's standard PAW datasets for most non-metals. Those settings also gave the vibrations, and leave multiple bonds such as N₂'s about 1% too long. Energies are single points at those structures, with more accurate datasets and a cutoff of 600 eV, in r²SCAN+rVV10, rev-vdW-DF2, PBE0-D3(BJ) and r²SCAN. The last lacks long-range dispersion, and any of them may prefer another site or path than the first's. Spin is assumed to be absent. Energies have no zero-point or thermal term, unless they say so.", "cells": "The film is modelled by 5 periodic cells, with no surface, which were chosen from 12 for a low energy and a wide gap. Each was built from chosen groups, with no dangling bond, by Wooten, Winer and Weaire's bond switching on our own rough springs, at a chosen 2.1 g/cm³, so its chemistry is assumed, and a deposited film has more defects. The learned potential PET-MAD-S 1.6 then relaxed each, with or without a brief anneal, and kept whichever of 20 or more local disturbances lowered it, and r²SCAN+rVV10 relaxed it to zero stress. This case tried 5 of them, with their atoms relaxed again in VASP.", "check_against_measurements": "This case has no verdict of its own. r²SCAN+rVV10's medians, with zero-point energy, were compared with measurements by marks that were set beforehand. Plain, melt-quenched amorphous SiO₂ passes, against silica glass. For He, Ne, H₂, O₂, Ar and N₂ the barriers to diffusion are off by 0.11 eV (14%) on average, and the permeabilities, at 200 to 1,000 °C, by a factor of 5. With Kr too, the permeabilities' activation energies are off by 0.16 eV (19%). Ar's barriers are too high, and O₂'s and N₂'s too low. SiO₂ of ordinary density that was built by bond switching is too open: its permeabilities are about 30 times too high, and their activation energies just miss their mark of 25%. A looser set of four barriers to diffusion, whose real films may differ from these cells, is off by 44%, and misses its mark of 35%. He's in amorphous ZrSiO₄ is within 1%, and water's is too low by under 10% in SiO₂ and by about a quarter in porous SiCOH, but H₂'s in hydrogenated carbon is six times too high. Against membranes that probably have pores or defects, with no mark, the activation energies of He and H₂ in SiC:H are six to eight times too high, and in the most methylated SiCOH, He's is about 20% too high and CO₂'s a third of the measured one. So a deposited film may pass a gas far more easily than these cells do.", "known_errors": "These are of the barrier to permeation in r²SCAN+rVV10, with percentages of the values' mean size. A case's cells scatter by 0.42 eV (37%) on average, as a standard deviation, so a median of five is itself rough. In cells of 22 films, nearly all of light elements, eight k-points or single points in a second code (our DFT code) each moved it by under 0.01 eV (under 1%) on average. Relaxing at the final settings moved it by 0.02 eV (1%), mostly through one cell that fell by a fifth. In the learned potential, eight copies of the cell with one molecule lowered it by 0.04 eV (3%) on average, and by up to 0.12 eV, in the 20 that converged. A harder search from another seed gave the same value, to 0.03 eV, in 24 of 28 cells, a lower one in two, a higher one in one, and no path in one. ", "film_alone": {"atoms_in_a_cell": {"B": 66, "N": 66}, "density_g_per_cm3": 2.12, "median_gap_at_Γ_eV": {"r²SCAN+rVV10": 2.46, "rev-vdW-DF2": 1.95, "PBE0-D3(BJ)": 4.1, "r²SCAN": 2.49}}, "definitions": "A cell's path is the lowest that was found on which the gas can go on without end, in any one direction, through the periodic film. A window is a narrow place between two voids, and a top is a maximum of the energy along a path. The barrier to permeation is the highest top's energy minus the free gas's, and is negative where the whole path lies below that. The barrier to diffusion is that top's energy minus the cell's lowest site's, for a gas that has come to equilibrium among the sites. The gas has to stay whole, with no new covalent bond, though it may bind to a metal's ion, and H₂O, NH₃, HF and H₂ to any cation. Nothing here includes pinholes, cracks, grain boundaries, pores wider than a cell or transport after a reaction, any of which can carry far more in a real film. The potential searched the windows, dropping any hop in which the gas reacts, and it alone shows that a path joins up. DFT converged those of its tops that could be the highest, and their rivals, and then relaxed to both sides of the highest. A ring is a loop of the film's bonds at that top. The gas is followed in straight lines from the top to the minima on both sides, and may cross the smallest ring well before or after the top, which counts only if that ring is still whole. A larger ring is also named if one was found around the gas at the top. A top's lowest vibration is taken for the one along the path, and is left out. The gas's vibrations are harmonic, with the film held. One whose force constant is negative or under 0.05 eV/Å² is listed as soft, and is raised to that wherever it's used. The film's strain energy is that of its atoms as they stand, with the gas taken away, minus the relaxed film's. Two of the film's atoms count as bonded up to 0.33 Å beyond their covalent radii's sum, but not a metal to a metal, Si or Ge, nor two cations that only share an edge. A bond is listed as broken or made only if their distance also changes by more than 0.5 Å.", "cells_with_a_value": 2, "doubts": ["Some of these results are doubtful; see the notes after them."], "median_barrier_to_permeation_eV": {"r²SCAN+rVV10": 1.17, "rev-vdW-DF2": 1.25, "PBE0-D3(BJ)": 1.29, "r²SCAN": 1.35}, "methods_with_dispersion_agree_on_that": {"on_the_sign": true, "spread_eV": 0.12, "as_a_percent_of_r²SCAN+rVV10's": 10}, "median_barrier_to_diffusion_eV": {"r²SCAN+rVV10": 1.81, "rev-vdW-DF2": 1.79, "PBE0-D3(BJ)": 1.75, "r²SCAN": 1.81}, "r²SCAN+rVV10's_medians_with_the_gas's_zero-point_energy_eV": {"permeation": 1.23, "diffusion": 1.81}, "rough_permeability": {"about": "By transition-state theory at each cell's highest top alone: (kT/h) × (q_top/q_gas) × exp(−E/kT) × L²/(3V) ÷ RT. E is the barrier to permeation with no zero-point energy, L the path's repeat and V the cell's volume. q_top is the partition function of the gas's vibrations there, less the lowest, and q_gas the free ideal gas's in a unit volume, both from the bottoms of their wells. Every method takes r²SCAN+rVV10's vibrations. For a dilute gas, the flux through a film is this times the difference in pressure, divided by the thickness. It leaves out other paths and tops, tunnelling, the film's own motion and any change in the film on heating. It's therefore uncertain by a power of ten at best, and by many where the barrier is high, the film is cold or the cells differ. At 25 °C the median cell's lowest site would be half full at about 1e2 Pa, above which the gas isn't dilute and this may not hold.", "median_log10_of_mol_per_m_s_Pa": {"25 °C": {"r²SCAN+rVV10": -35.3, "rev-vdW-DF2": -36.7, "PBE0-D3(BJ)": -37.3, "r²SCAN": -38.5}, "200 °C": {"r²SCAN+rVV10": -27.7, "rev-vdW-DF2": -28.7, "PBE0-D3(BJ)": -29.0, "r²SCAN": -29.8}, "400 °C": {"r²SCAN+rVV10": -23.9, "rev-vdW-DF2": -24.6, "PBE0-D3(BJ)": -24.8, "r²SCAN": -25.3}}, "r²SCAN+rVV10's_in_each_cell": {"25 °C": [-53.7, -16.9], "200 °C": [-39.2, -16.3], "400 °C": [-31.9, -15.9]}}, "by_cell": {"cell 2": {"search": "The potential tried 71 windows and relaxed 15 hops among 41 sites, in 11,764 force calls. The path repeats after 15.7 Å. DFT was run at 3 of its 11 tops, and at 1 of rival paths.", "highest_top": {"energy_above_the_free_gas_eV": {"r²SCAN+rVV10": 2.27, "rev-vdW-DF2": 2.34, "PBE0-D3(BJ)": 2.41, "r²SCAN": 2.47}, "r²SCAN+rVV10": {"it_is": "a converged saddle", "zero-point_energy_above_the_free_gas's_eV": 0.06, "gas's_wavenumbers_per_cm": [140, 310, 490, 910, 3260], "gas's_bonds_Å": [0.968], "nearest_contacts_Å": "H···N 1.88, H···N 2.03, F···B 2.05, H···B 2.08, F···B 2.27, F···N 2.27", "gas's_Bader_charge": -0.06, "from_its_centre_to_the_untouched_film's_nearest_atom_Å": 1.84, "film's_largest_move_Å": "N 0.40", "film's_strain_energy_eV": 0.78, "film's_bonds_changed": "none", "gas's_atoms_from_its_centre_Å": "F 0.04 -0.02 -0.03; H -0.66 0.29 0.56", "film's_atoms_within_4_Å_of_that_centre": "B -1.63 -0.53 -1.11; B 0.42 2.06 0.78; N 1.52 -0.36 1.66; B -0.41 -2.24 0.06; N -2.10 0.71 -0.57; B 2.20 0.44 0.65; N -0.68 -0.61 -2.22; N -0.05 1.55 2.03; B -1.39 1.91 -1.06; N -1.78 -1.85 -0.46; N 0.69 -2.40 -0.86; N 1.85 1.86 0.51; N -0.45 2.63 -0.23; B 0.23 -1.74 -2.10; B 0.93 0.61 2.55; B 1.03 -1.73 1.92; N -0.23 -2.41 1.48; N 3.33 -0.14 -0.07; B -3.28 1.23 0.09; B -0.81 -0.15 -3.61; B 3.38 -1.54 0.29; B -2.69 0.96 2.53; B -0.90 2.26 3.00; N -1.94 2.45 -2.28; B 1.82 -3.39 -0.57; N -3.57 0.65 1.44; B -2.24 -3.06 -1.00; B -1.45 -3.00 2.12"}}, "barrier_to_diffusion_eV": {"r²SCAN+rVV10": 2.89, "rev-vdW-DF2": 2.86, "PBE0-D3(BJ)": 2.88, "r²SCAN": 2.91}}, "cell 5": {"search": "The potential tried 71 windows and relaxed 20 hops among 35 sites, in 17,011 force calls. The path repeats after 11.2 Å. DFT was run at 1 of its 7 tops, and at 0 of rival paths.", "highest_top": {"energy_above_the_free_gas_eV": {"r²SCAN+rVV10": 0.06, "rev-vdW-DF2": 0.17, "PBE0-D3(BJ)": 0.17, "r²SCAN": 0.24}, "r²SCAN+rVV10": {"it_is": "a converged saddle", "zero-point_energy_above_the_free_gas's_eV": 0.07, "gas's_wavenumbers_per_cm": [130, 390, 870, 890, 2930], "gas's_bonds_Å": [0.979], "nearest_contacts_Å": "H···N 1.45, H···B 2.27, F···N 2.39, H···B 2.39, H···B 2.55, F···B 2.80", "gas's_Bader_charge": -0.1, "from_its_centre_to_the_untouched_film's_nearest_atom_Å": 2.15, "film's_largest_move_Å": "N 0.29", "film's_strain_energy_eV": 0.3, "film's_bonds_changed": "none", "gas's_atoms_from_its_centre_Å": "F -0.05 -0.01 0.02; H 0.86 0.18 -0.31", "film's_atoms_within_4_Å_of_that_centre": "N 2.18 0.41 -0.86; N -2.03 -0.57 1.22; B -1.23 -1.23 2.24; N -1.28 0.79 -2.41; N 0.02 -0.73 2.74; B -2.63 -1.37 0.20; B -2.49 0.62 -1.57; B 1.96 0.75 -2.21; B -2.36 0.53 2.01; N -2.84 -0.79 -1.12; B -0.14 0.67 3.13; B 2.76 1.63 -0.35; N -1.35 1.37 2.60; N 2.28 -2.15 -1.04; B 2.99 -0.87 -1.22; N 1.19 1.89 -2.63; B -0.27 1.84 -2.92; B 1.15 -1.62 3.01; N 2.13 2.91 -0.49; B -1.36 -0.22 -3.46; B 2.52 -2.75 0.24; N -2.63 -2.82 0.50; B -2.74 -1.83 -2.13; B 1.61 3.16 -1.82"}}, "barrier_to_diffusion_eV": {"r²SCAN+rVV10": 0.72, "rev-vdW-DF2": 0.73, "PBE0-D3(BJ)": 0.62, "r²SCAN": 0.7}, "the_step_across_that_top_in_r²SCAN+rVV10": {"gas's_move_Å": 3.4, "film's_largest_move_Å": 0.3, "smallest_ring_found_that_the_gas_passes_through": "B₉N₉", "top_above_the_minima_on_its_two_sides,_at_the_relaxations'_settings_eV": [0.43, 0.46]}}}, "notes_on_the_results": {"doubts": ["The gas broke up or bonded to the film in 235 of the learned potential's 804 relaxations to a site, and in r²SCAN+rVV10's runs at 4 of 25 sites and tops. Those runs are left out. Many starts force it into tight places, so that share isn't a likelihood. Such a reaction could hold it more tightly, or carry it through in another form. A path also has to go round any hop in which it reacts, which can make the barrier far higher.", "There is no value in cells 1, 3 and 4. The learned potential found no endless path on which the gas that it was shown stays whole, so DFT had none to try.", "A cell with no path may be one of the higher ones, which would leave the medians too low.", "In r²SCAN+rVV10 the gas reacts with the film on its way down from cell 2's highest top. That top is still counted, but the gas wouldn't stay whole on that path."]}, "run_times": ["r²SCAN+rVV10 relaxation and vibrations of the free gas, in VASP (2 atoms): 341 s on 16 vCPUs (Intel Xeon).", "single points in r²SCAN+rVV10, then rev-vdW-DF2, then r²SCAN, then PBE0-D3(BJ), in VASP, 13 runs (2 to 134 atoms): 238 to 1,982 s each on 16 vCPUs (AMD EPYC, Intel Xeon).", "r²SCAN+rVV10 relaxation of the film alone, in VASP, 6 runs (132 atoms): 158 to 357 s each on 16 vCPUs (AMD EPYC, Intel Xeon).", "the search for sites and paths with the learned potential PET-MAD-S 1.6, 5 runs (134 atoms): 1,267 to 3,141 s each on 16 vCPUs (AMD EPYC).", "r²SCAN+rVV10 relaxation of the gas at a site, in VASP, 20 runs (134 atoms): 173 to 697 s each on 16 vCPUs (AMD EPYC, Intel Xeon).", "single points in r²SCAN+rVV10, in VASP, 7 runs (132 atoms): 154 to 282 s each on 16 vCPUs (AMD EPYC, Intel Xeon).", "r²SCAN+rVV10 vibrations of the gas in the held film, in VASP, 7 runs (134 atoms): 473 to 719 s each on 16 vCPUs (AMD EPYC, Intel Xeon).", "r²SCAN+rVV10 search for the saddle at a top, in VASP, 5 runs (134 atoms): 351 to 446 s each on 16 vCPUs (AMD EPYC).", "r²SCAN+rVV10 relaxations from both sides of the highest top, in VASP, 2 runs (134 atoms): 493 to 1,555 s each on 16 vCPUs (AMD EPYC)."]}